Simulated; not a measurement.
{"formula": "Lu2MoO6", "space_group": "I-42m", "property": "relaxed structure and formation energy", "method": {"name": "r²SCAN", "program": "dft", "known_error": "On oxides and halides in our tests, it missed measured formation enthalpies by 0.07 eV per atom and volumes by 1% on average. Its competing phases and elements may have used any of our builds. Put on one zero, their energies agreed within 0.13 meV per atom in nine of ten, but about one magnetic run in fifty ended in another state."}, "notes": ["The hull is built from a list of measured and predicted phases of these elements, in the same method. Most of those were relaxed by a learned potential and then loosely by DFT, which in a few left the potential's cell as it was.", "In our tests the cohesive energies of 22 transition metals missed by 0.4 eV per atom on average, and a compound carries its elements' errors in proportion.", "A label such as O1 counts that element's sites, in the structure's order.", "The formation energy is relative to hcp Lu (ferromagnetic in r²SCAN, unlike the real metal; the moments lower that metal by about 25 meV per Lu atom), bcc Mo and O₂ molecules.", "In a wide-gap oxide of Ti, V, Nb, Ta, Mo or W, the gap in r²SCAN is typically 0 to 15% below the measured edge of absorption, by our tests."], "caution": "Some of these results are doubtful; see the notes after them.", "values": {"formation_energy_eV_per_atom": -3.1, "energy_above_hull_meV_per_atom": 63, "cohesive_energy_eV_per_atom": 6.58, "band_gap_eV": 3.66, "gap_is_direct": false, "least_direct_gap_eV": 3.92, "density_g_per_cm3": 7.42, "volume_Å3_per_atom": 13.47, "magnetic_order": "none", "dimensions_of_bonding": 3, "is_polar": false, "nearest_neighbours_Å": {"Mo–O": 1.77, "Lu–O": 2.23}, "neighbours": {"Lu": "6 O (4 at 2.23 and 2 at 2.24 Å) [LuO₆ trigonal prism]", "Mo": "4 O at 1.77 Å [MoO₄ tetrahedron, angles 104 to 112°]", "O1": "4 Lu at 2.23 Å", "O2": "1 Mo at 1.77 Å and 1 Lu at 2.24 Å"}, "shortest_distances_of_other_pairs_Å": {"Lu–Lu": 3.44, "Lu–Mo": 3.99}, "lowest_mixture_of_other_formulas": [{"formula": "Lu2Mo3O12", "space_group": "Pbcn", "share_of_atoms": 0.63, "formation_energy_eV_per_atom": -2.704, "structure_is_from": "the Materials Project"}, {"formula": "Lu2O3", "space_group": "Ia-3", "share_of_atoms": 0.37, "formation_energy_eV_per_atom": -3.86, "structure_is_from": "the Materials Project"}], "energy_above_that_mixture_meV_per_atom": 32}, "structure": {"cell": {"a": 4.007, "c": 15.108}, "sites": [["Lu", "4e", 0, 0, 0.3144], ["Mo", "2a", 0, 0, 0], ["O", "4d", 0, 0.5, 0.25], ["O", "8i", 0.2458, 0.2458, 0.0718]], "relaxed_in": "r²SCAN", "before_relaxation": {"source": "a calculated one from the Alexandria database", "space_group": "I-42m", "cell": {"a": 4.022, "c": 15.238}, "sites": [["Lu", "4e", 0, 0, 0.3136], ["Mo", "2a", 0, 0, 0], ["O", "4d", 0, 0.5, 0.25], ["O", "8i", 0.248, 0.248, 0.0729]]}}, "notes_on_the_results": {"notes": ["A learned potential took the relaxation's first steps, and DFT finished it. Its relaxation looked for no distortion of lower symmetry, except any that an order of spins or orbitals brings. A separate calculation of its harmonic phonons, in the same method, gave an imaginary mode. That may mean that the crystal would distort at 0 K. These values are for the structure as given.", "Through its 6 O, Lu shares edges with 4 Lu, and corners with 4 Lu (Lu–O–Lu 128°) and 2 Mo. Through its 4 O, Mo shares corners with 4 Lu.", "The crystal lies 63 meV per atom above another structure of this formula, one from the Materials Project in space group C2/c. That structure has a formation energy of −3.163 eV per atom and 12.2 Å³ per atom, and is listed with 36 atoms in its primitive cell. On its own mesh of k-points, that structure's gap is 2.1 eV in r²SCAN.", "No moments survive from a start with parallel spins.", "The band gap is indirect, from a point near k = (0.26, 0.26, 1) to the zone-boundary point k = (0.5, 0, 0.5). The least direct gap lies at a point near k = (0.5, 0, 0). Here k is in the reciprocal axes of the conventional cell."]}, "run_times": {"relaxation_and_ground_state": ["The learned potential PET-MAD, first guess at the structure, which DFT may not use (9 atoms): 10 s on 4 vCPUs (AMD EPYC).", "r²SCAN single point, 2 runs (9 atoms): 10 s (64 k-points, spin-polarised) and 14 s (400 k-points) on 4 vCPUs (AMD EPYC).", "r²SCAN relaxation (9 atoms, 64 k-points, 5 steps): 10 s on 4 vCPUs (AMD EPYC).", "r²SCAN single point with band energies, 3 runs (9 atoms, 64 k-points): from 9 s (bands at 20 k-points) to 13 s (bands at 35 k-points) on 4 vCPUs (AMD EPYC), summing to 35 s.", "Together these used 5.3 vCPU-minutes."]}}